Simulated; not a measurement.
{"material": "amorphous SiO₂/largely crystalline HfO₂ with an oxide layer of 50% Al and 50% Lu", "family": "dipole layers between amorphous silica and largely crystalline hafnia", "design": {"dopant": "Al", "codopant": "Lu", "share": 50}, "added_cations_1e14_per_cm2": {"Al": 3.63, "Lu": 3.63}, "method": "Learned potentials made this structure. NEP89 quenched the two films, and PET-MAD relaxed them, and then, with every mass set to 25 u, melted the middle of the stack at 5000 K, held it at 3200 K for 4.5 ps, cooled it to 1400 K in 9 ps and then to 100 K, and relaxed it. r²SCAN at 500 eV (PAW, Γ point, dipole correction) then relaxed it for up to 12 steps, towards 0.12 eV/Å. Atoms tagged 0 stayed where the potentials put them, and those tagged 2 moved as one body. The undoped stacks' and crystalline oxides' values were calculated beforehand in the DFT code, with the same PAW files. A threshold shift is the vacuum step of a blank, which is the same stack with a layer of HfO₂, less this stack's.", "check_against_measurements": "This method missed its check: for six elements, differences between mean shifts were 0.32 V off, where 0.25 was allowed and predicting no change gives 0.44. That supports a large change's direction, and not its size. The other quantities are unchecked. Measured with Al alone, in other stacks: +40 mV for each 10¹⁴/cm² (Suarez-Segovia et al., IEEE Electron Device Letters), and +0.12 V for 0.56 nm of its oxide (Zheng et al., IEEE Transactions on Electron Devices, 2022). No measured shift was compared for Lu.", "limits": "There is no silicon channel, gate metal or fixed charge, and the layer was put at the interface by hand. The potentials have no explicit long-range electrostatics. PET-MAD's energies favour large dipoles more than r²SCAN's do, so it probably exaggerates differences between layers. The slab's free faces can set its gap. The melt's height is fixed by an assumed volume for each oxide, which the added thickness mostly repeats.", "note": "This is one small glass. Its step scatters from glass to glass by 0.6 to 1.2 V, depending on the layer, so only the mean of many is a prediction. A state's shares are as the DFT code divides it among the atoms, and another division would give other shares.", "zero_of_the_shifts": "The blank only adds HfO₂ to HfO₂, which should shift nothing, yet its vacuum step lies 0.26 ± 0.05 V from that of the stack with no layer, for an unknown cause. So the zero of these shifts is unsure by about that much, and those from the blank were mostly more negative than the measured ones. This layer's mean shift is negative from the blank and positive from the stack with no layer, so the calculation doesn't show which way it moves a threshold.", "threshold_shift_of_all_cells_V": {"mean": -0.135, "standard_error": 0.084, "cells": 128, "mean_from_the_stack_with_no_layer": 0.13}, "r2SCAN": {"vacuum_step_hafnia_less_silica_eV": -0.151, "slab_gap_eV": 3.988, "highest_filled_state_shares": {"Si": 0.0, "O": 0.95, "Hf": 0.04, "Al": 0.0, "Lu": 0.0}, "lowest_empty_state_shares": {"Si": 0.07, "O": 0.62, "Hf": 0.06, "Al": 0.02, "Lu": 0.22}, "threshold_shift_V": -0.81, "largest_force_left_eV_per_angstrom": 0.132, "dopants": {"Al": {"effective_coordination_number": 4.32, "oxygen_bond_angstrom": 1.818, "share_of_its_oxygens_on_Si": 0.36, "share_of_its_oxygens_on_Hf": 0.5}, "Lu": {"effective_coordination_number": 4.82, "oxygen_bond_angstrom": 2.197, "share_of_its_oxygens_on_Si": 0.57, "share_of_its_oxygens_on_Hf": 0.38}}, "Si_O_Si_bridges": 41, "oxygens_on_one_Si": 14, "O_O_bonds": 0}, "structure_from_the_learned_potentials": {"cell_angstrom": [10.5, 10.5, 29.0], "elements": "Si O Si O O Si Si O Si O O O O Si O Si O O O O Si O Si O O Si Si Si O O O O Si O O Si O O O Si O O O Si O Si O O O O O O O Si Si O O O O O O O Si Si Si O Si O O Si O O Hf Hf Hf Hf Hf O O O Hf Hf O Hf Hf O O O O O O Hf O O O O O O Hf Hf O Hf O O O O O O Hf O O O Hf O Hf O Hf Hf O O O O O Hf O Hf O O O O O Hf Hf O Hf Hf O O O O O O O O Al O O Lu O O Lu O Al Lu Lu O Al O O Al O O O O", "tags": "11110010100100000000010111100001010100101010001010110011000111111111001122212222211122112112121211111212111212122212112122121212122112212111212211111111111111111111", "positions_angstrom": [[7.928, 5.205, 8.998], [6.952, 2.938, 11.727], [0.624, 8.036, 16.83], [1.938, 9.453, 13.32], [0.617, 8.298, 5.959], [5.634, 7.336, 8.64], [7.846, 4.267, 12.004], [6.863, 6.361, 9.089], [1.467, 0.297, 12.471], [8.092, 10.269, 8.036], [0.619, 5.64, 6.095], [4.92, 7.947, 9.908], [3.835, 1.949, 5.469], [0.667, 4.243, 6.925], [4.625, 6.351, 7.814], [8.202, 0.136, 6.441], [4.425, 3.103, 7.71], [7.179, 9.641, 5.629], [0.771, 4.534, 8.523], [8.822, 2.155, 8.67], [4.677, 1.736, 8.549], [8.238, 4.555, 10.456], [8.435, 2.931, 7.303], [2.252, 8.582, 9.846], [6.839, 5.309, 12.781], [2.994, 5.691, 11.8], [4.023, 0.915, 11.405], [1.352, 7.004, 6.555], [7.817, 1.752, 6.318], [5.42, 7.312, 5.468], [9.778, 3.491, 6.603], [0.962, 10.486, 10.923], [3.579, 0.453, 6.112], [8.977, 3.949, 13.116], [2.006, 3.444, 6.492], [3.603, 8.38, 10.707], [9.753, 10.49, 5.961], [1.272, 7.04, 8.188], [3.42, 7.313, 11.892], [5.799, 8.831, 6.034], [3.949, 9.836, 11.246], [2.869, 7.014, 6.006], [1.318, 2.77, 17.724], [7.788, 0.97, 9.084], [6.238, 1.427, 8.873], [0.658, 9.84, 6.457], [9.185, 6.248, 8.831], [2.009, 0.063, 5.902], [9.977, 8.637, 9.901], [0.725, 9.852, 8.066], [7.823, 0.609, 10.661], [0.377, 1.002, 13.441], [3.978, 0.544, 7.69], [3.627, 3.347, 6.315], [9.53, 4.544, 14.594], [2.783, 1.307, 12.373], [5.976, 8.555, 7.627], [4.214, 4.76, 5.716], [7.401, 4.099, 7.826], [1.792, 5.666, 12.848], [0.425, 3.885, 14.894], [4.005, 1.758, 10.038], [9.522, 7.113, 10.222], [1.329, 5.839, 9.343], [7.048, 1.361, 11.864], [4.186, 4.694, 12.173], [0.868, 9.416, 9.642], [8.588, 7.11, 11.509], [4.566, 9.791, 5.551], [4.319, 6.324, 6.211], [1.467, 9.19, 17.584], [2.684, 5.482, 10.165], [6.869, 4.374, 22.001], [9.456, 2.621, 23.099], [4.206, 9.623, 23.092], [2.943, 4.116, 18.134], [9.458, 9.62, 23.097], [8.309, 0.874, 23.525], [5.46, 6.122, 21.516], [2.738, 6.123, 21.712], [1.622, 4.374, 22.003], [4.991, 6.401, 19.432], [7.49, 2.419, 18.032], [0.303, 2.386, 19.373], [9.455, 6.119, 23.099], [5.5, 4.376, 23.476], [1.267, 7.744, 19.897], [1.5, 4.538, 19.711], [0.25, 7.876, 23.465], [7.312, 9.629, 18.092], [9.61, 4.102, 18.98], [1.622, 7.874, 21.996], [6.289, 0.901, 19.872], [8.308, 4.374, 23.527], [5.327, 1.605, 16.41], [0.249, 4.369, 23.473], [5.866, 4.208, 17.34], [1.684, 0.802, 19.884], [4.814, 6.874, 16.077], [2.324, 9.413, 19.325], [6.595, 7.788, 19.969], [6.871, 7.868, 21.997], [2.813, 0.489, 15.777], [2.735, 2.626, 21.715], [3.894, 2.301, 18.524], [8.514, 4.407, 15.882], [6.898, 7.367, 15.46], [0.211, 2.616, 21.517], [5.693, 2.836, 19.315], [7.99, 6.12, 21.705], [4.926, 5.242, 14.963], [5.456, 2.632, 21.516], [6.872, 0.874, 21.997], [2.735, 9.624, 21.704], [8.367, 0.77, 17.444], [5.498, 0.875, 23.464], [9.237, 0.109, 14.373], [5.664, 9.513, 19.394], [8.309, 7.866, 23.525], [9.628, 0.95, 18.91], [7.985, 2.625, 21.711], [3.059, 7.877, 23.522], [4.034, 10.176, 18.278], [4.206, 2.625, 23.102], [9.588, 8.55, 16.63], [1.62, 0.873, 21.998], [9.918, 1.053, 16.05], [3.059, 0.872, 23.523], [4.269, 4.486, 19.633], [0.208, 9.625, 21.512], [5.5, 7.874, 23.468], [7.778, 7.864, 17.222], [7.916, 4.423, 17.836], [3.058, 4.377, 23.532], [4.207, 6.124, 23.101], [0.082, 5.993, 19.335], [5.458, 9.619, 21.509], [5.47, 0.981, 12.209], [0.689, 6.58, 17.534], [6.844, 4.47, 19.782], [0.215, 6.119, 21.518], [3.293, 3.325, 16.219], [0.249, 0.868, 23.471], [7.982, 9.621, 21.715], [2.622, 9.36, 15.051], [7.574, 0.012, 15.58], [3.979, 8.119, 19.717], [1.312, 2.236, 15.658], [8.596, 6.384, 18.29], [4.144, 8.529, 15.217], [0.754, 7.353, 13.394], [5.633, 2.95, 14.262], [5.051, 3.482, 15.907], [7.968, 7.195, 13.546], [5.894, 0.838, 14.594], [1.394, 8.037, 15.364], [3.845, 1.089, 17.186], [9.641, 6.167, 14.263], [0.423, 6.361, 10.602], [5.348, 4.503, 13.416], [7.735, 0.911, 13.238], [5.821, 7.338, 17.754], [3.655, 6.01, 17.577], [9.43, 8.801, 13.659]]}, "structure_after_r2SCAN": {"cell_angstrom": [10.5, 10.5, 29.0], "elements": "Si O Si O O Si Si O Si O O O O Si O Si O O O O Si O Si O O Si Si Si O O O O Si O O Si O O O Si O O O Si O Si O O O O O O O Si Si O O O O O O O Si Si Si O Si O O Si O O Hf Hf Hf Hf Hf O O O Hf Hf O Hf Hf O O O O O O Hf O O O O O O Hf Hf O Hf O O O O O O Hf O O O Hf O Hf O Hf Hf O O O O O Hf O Hf O O O O O Hf Hf O Hf Hf O O O O O O O O Al O O Lu O O Lu O Al Lu Lu O Al O O Al O O O O", "tags": "11110010100100000000010111100001010100101010001010110011000111111111001122212222211122112112121211111212111212122212112122121212122112212111212211111111111111111111", "positions_angstrom": [[7.96, 5.249, 8.916], [7.012, 2.891, 11.508], [0.78, 7.848, 16.334], [1.949, 9.481, 13.224], [0.617, 8.298, 5.959], [5.634, 7.336, 8.64], [7.941, 4.192, 11.818], [6.863, 6.361, 9.089], [1.49, 0.329, 12.425], [8.092, 10.269, 8.036], [0.619, 5.64, 6.095], [4.901, 7.906, 9.924], [3.835, 1.949, 5.469], [0.667, 4.243, 6.925], [4.625, 6.351, 7.814], [8.202, 0.136, 6.441], [4.425, 3.103, 7.71], [7.179, 9.641, 5.629], [0.771, 4.534, 8.523], [8.822, 2.155, 8.67], [4.677, 1.736, 8.549], [8.404, 4.558, 10.313], [8.435, 2.931, 7.303], [2.238, 8.588, 9.843], [6.946, 5.251, 12.56], [3.045, 5.589, 11.655], [4.032, 0.899, 11.377], [1.352, 7.004, 6.555], [7.817, 1.752, 6.318], [5.42, 7.312, 5.468], [9.778, 3.491, 6.603], [1.002, 10.577, 10.858], [3.579, 0.453, 6.112], [9.053, 3.831, 12.916], [2.006, 3.444, 6.492], [3.58, 8.366, 10.704], [9.753, 10.49, 5.961], [1.272, 7.04, 8.188], [3.305, 7.271, 11.863], [5.799, 8.831, 6.034], [3.947, 9.812, 11.248], [2.869, 7.014, 6.006], [1.266, 2.856, 17.333], [7.788, 0.97, 9.084], [6.238, 1.427, 8.873], [0.658, 9.84, 6.457], [9.184, 6.318, 8.635], [2.009, 0.063, 5.902], [9.999, 8.712, 9.866], [0.725, 9.852, 8.066], [7.85, 0.54, 10.636], [0.374, 1.031, 13.367], [3.978, 0.544, 7.69], [3.627, 3.347, 6.315], [9.517, 4.63, 14.323], [2.809, 1.336, 12.337], [5.976, 8.555, 7.627], [4.214, 4.76, 5.716], [7.401, 4.099, 7.826], [1.831, 5.424, 12.652], [0.378, 4.009, 14.788], [3.981, 1.744, 10.014], [9.468, 7.203, 10.028], [1.281, 5.853, 9.325], [7.078, 1.333, 11.821], [4.33, 4.676, 11.85], [0.89, 9.478, 9.635], [8.333, 7.231, 11.111], [4.566, 9.791, 5.551], [4.319, 6.324, 6.211], [1.711, 9.103, 16.886], [2.675, 5.52, 10.042], [6.786, 4.521, 21.531], [9.374, 2.767, 22.63], [4.123, 9.77, 22.622], [2.869, 4.267, 17.743], [9.376, 9.767, 22.627], [8.227, 1.021, 23.055], [5.377, 6.268, 21.047], [2.655, 6.27, 21.242], [1.54, 4.52, 21.534], [5.024, 6.468, 18.959], [7.508, 2.72, 17.664], [0.188, 2.541, 18.939], [9.373, 6.266, 22.629], [5.417, 4.523, 23.006], [1.184, 7.925, 19.383], [1.419, 4.604, 19.294], [0.167, 8.022, 22.996], [7.231, 9.663, 17.749], [9.491, 4.28, 18.549], [1.54, 8.021, 21.526], [6.304, 1.065, 19.364], [8.225, 4.52, 23.058], [5.413, 1.58, 16.2], [0.166, 4.516, 23.004], [5.719, 4.189, 16.993], [1.565, 0.897, 19.39], [4.928, 6.877, 15.668], [2.276, 9.533, 18.805], [6.475, 7.935, 19.492], [6.789, 8.015, 21.528], [2.813, 0.583, 15.44], [2.653, 2.772, 21.246], [3.804, 2.466, 18.22], [8.385, 4.694, 15.504], [6.884, 7.557, 14.966], [0.128, 2.762, 21.048], [5.63, 2.997, 18.851], [7.907, 6.266, 21.236], [4.93, 5.227, 14.596], [5.374, 2.778, 21.046], [6.79, 1.02, 21.528], [2.652, 9.771, 21.234], [8.174, 0.96, 17.213], [5.416, 1.022, 22.995], [9.242, -0.021, 14.233], [5.567, 9.684, 18.982], [8.227, 8.013, 23.055], [9.458, 1.079, 18.614], [7.902, 2.772, 21.241], [2.976, 8.024, 23.053], [3.952, 10.41, 17.9], [4.123, 2.772, 22.632], [9.776, 8.468, 16.083], [1.537, 1.02, 21.528], [9.741, 1.144, 15.836], [2.976, 1.019, 23.053], [4.159, 4.646, 19.236], [0.125, 9.771, 21.042], [5.417, 8.021, 22.999], [7.848, 8.074, 16.702], [7.777, 4.76, 17.469], [2.976, 4.524, 23.063], [4.125, 6.271, 22.632], [-0.007, 6.117, 18.911], [5.376, 9.766, 21.039], [5.507, 0.928, 12.105], [0.832, 6.458, 17.128], [6.708, 4.728, 19.337], [0.132, 6.266, 21.049], [3.311, 3.177, 15.884], [0.167, 1.015, 23.002], [7.899, 9.768, 21.246], [2.636, 9.338, 15.019], [7.573, -0.304, 15.382], [3.951, 8.236, 19.1], [1.214, 2.243, 15.295], [8.734, 6.661, 17.901], [4.312, 8.743, 15.051], [0.913, 7.289, 12.985], [5.621, 2.854, 13.968], [5.05, 3.445, 15.55], [8.018, 7.25, 13.166], [5.793, 0.542, 14.484], [1.636, 7.72, 14.941], [3.744, 1.353, 16.813], [9.705, 6.174, 13.77], [0.33, 6.412, 10.552], [5.45, 4.411, 13.12], [7.736, 0.89, 13.202], [6.23, 6.812, 17.234], [3.716, 6.138, 17.123], [9.547, 8.794, 13.267]]}, "run_times": ["melt and quench of 2 cells with the learned potential PET-MAD, 64 runs (164 atoms): 1,995 to 9,779 s each on 4 vCPUs (AMD EPYC, Intel Xeon).", "r²SCAN relaxation, 128 runs (164 atoms): 112 to 1,323 s each on 16 vCPUs (AMD EPYC, Intel Xeon).", "HSE06 single point, 4 runs (164 atoms): 465 to 847 s each on 16 vCPUs (AMD EPYC, Intel Xeon)."]}